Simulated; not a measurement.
{"formula": "Na4Cu3FeO8", "space_group": "R-3m", "property": "Bader charges", "method": {"name": "r²SCAN+U (U = 3 eV on Cu and 2.5 eV on Fe), with Bader's analysis of the density", "program": "our DFT code", "known_error": "In our tests on over 100 crystals, our DFT code's and VASP's mean charges of an element differed by 0.01 e in the median, and by about 0.3 e at most, in perchlorates, where our DFT code's match a calculation with all the electrons."}, "notes": ["Sites are numbered by element in the order of the structure's list, and are given only where an element's atoms differ by 0.05 e or more.", "A Bader charge is not an oxidation state: in a salt it's usually smaller, and in an alloy it also counts how the atoms share the space.", "Our own script averages the atoms' charges, and gives any maximum of the density on a bond between two like atoms of a non-metal or metalloid to those atoms.", "The remaining notes are on the crystal's structure and ground state.", "In our tests on ten oxides and oxychlorides of divalent Cu, the gap in r²SCAN with a U missed measured ones by 0.4 eV on average, and was from 1.0 too narrow to 0.4 too wide.", "r²SCAN+U can choose the wrong magnetic order, or give one to a crystal that really has none.", "Where Cu is beyond divalent, the gap and the moments can be false: r²SCAN with a U gave both to LaCuO₃, whose films are paramagnetic metals (Wang et al., arXiv:2504.07369, 2025)."], "values": {"mean_charges_e": {"Na": 0.86, "Cu": 1.37, "Fe": 1.88, "O": -1.18}, "charges_of_unlike_sites_e": {"O1": -1.12, "O2": -1.2}, "mean_basin_volumes_Å3": {"Na": 7.4, "Cu": 8.0, "Fe": 7.6, "O": 12.7}}, "structure": {"cell": {"a": 5.972, "c": 15.833}, "sites": [["Na", "3a", 0, 0, 0], ["Na", "9e", 0.5, 0, 0], ["Cu", "9d", 0.5, 0, 0.5], ["Fe", "3b", 0, 0, 0.5], ["O", "6c", 0, 0, 0.2328], ["O", "18h", 0.1675, 0.8325, 0.5679]], "relaxed_in": "r²SCAN+U (U = 3 eV on Cu and 2.5 eV on Fe)", "starting_structure": "a calculated one, made by putting other elements into a structure from the Materials Project or the Crystallography Open Database and relaxing it with the learned potential PET-OMat"}, "ground_state": {"method": "r²SCAN+U", "program": "our DFT code", "energy_above_hull_meV_per_atom": 35, "magnetic_order": "antiferromagnetic"}, "run_times": {"this_property": ["Our DFT code, r²SCAN+U single point with Bader charges (32 atoms, 200 k-points, spin-polarised): 44 s on 16 vCPUs (AMD EPYC)."]}}